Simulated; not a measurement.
{"formula": "Mn2VSbO6", "space_group": "P2_1/c", "property": "phonon spectrum", "method": {"name": "harmonic phonons by finite displacements in r²SCAN+U", "program": "The DFT code for the forces and phonopy 4.13 for the interpolation, with our own scripts for the force constants and sums", "known_error": "In our tests of r²SCAN on magnetic insulators, mostly with a U, the highest optical frequency at Γ, without any longitudinal shift, was typically 1% from the measured one and at worst 35% (17 crystals), and the entropy, which lacks the spins' part, up to 22% too low (4)."}, "notes": ["The force constants are from frozen waves at 12 distinct wavevectors, on a superlattice that is at least 10 Å across.", "The LO–TO splitting is from Born charges and ε∞ found by perturbation theory with PBEsol+U, on the crystal as relaxed in PBEsol+U, with a U of 3.9 eV on Mn and 2.4 eV on V, so the longitudinal modes and the highest frequency are less sure than the rest.", "The optical frequencies at Γ are without the shift of the longitudinal modes.", "The sums over the modes are given whether or not the crystal survives to each temperature, and leave out anharmonicity, thermal expansion and the spins' part.", "An instability between the calculated wavevectors could be missed, as could a weak one to a uniform strain.", "The Debye temperature is that of a Debye spectrum with the same mean frequency, and can lie far from the usual one, which rests on the sound waves.", "The dispersion's lines are in the reciprocal axes of the conventional cell, and run from Γ up to the wave that doubles the primitive cell. A point with * is interpolated, which is least sure for the lowest branches, and can make a real mode imaginary. At ζ = 0 the longitudinal modes have their shift for that direction.", "Wavevectors q are in the reciprocal axes of the conventional cell.", "The values leave out spin–orbit coupling.", "The remaining notes are on the crystal's structure and ground state.", "In our tests on oxides, the gap in r²SCAN with a U missed measured ones by 0.5 eV on average, and was about as often too wide as too narrow.", "r²SCAN+U can choose the wrong magnetic order, or give one to a crystal that really has none."], "values": {"has_imaginary_modes": false, "highest_frequency_cm-1": 734, "optical_frequencies_at_gamma_cm-1": [74, 99, 126, 137, 137, 138, 153, 159, 170, 172, 175, 183, 190, 199, 202, 213, 215, 238, 250, 255, 265, 268, 271, 281, 299, 316, 317, 317, 325, 332, 340, 353, 402, 406, 408, 422, 426, 452, 452, 463, 469, 473, 475, 501, 516, 550, 553, 554, 574, 582, 596, 602, 636, 640, 646, 711, 719], "highest_longitudinal_frequency_at_gamma_cm-1": 722, "frequencies_at_zone_boundary_cm-1": {"q = (0, 0, 1/2)": [73, 73, 77, 77, 114, 114, 129, 129, 141, 141, 161, 161, 179, 179, 185, 185, 209, 209, 231, 231, 233, 233, 255, 255, 272, 272, 290, 290, 308, 308, 334, 334, 344, 344, 375, 375, 412, 412, 431, 431, 454, 454, 469, 469, 493, 493, 532, 532, 545, 545, 553, 553, 597, 597, 640, 640, 661, 661, 716, 716], "q = (1/2, 0, 0)": [83, 101, 102, 105, 118, 124, 126, 136, 137, 144, 154, 163, 173, 179, 182, 185, 212, 223, 237, 238, 239, 244, 255, 270, 271, 272, 273, 282, 304, 306, 311, 316, 362, 370, 378, 381, 412, 415, 421, 424, 431, 433, 459, 460, 512, 516, 517, 528, 542, 553, 555, 569, 577, 578, 594, 603, 704, 706, 724, 727], "q = (0, 1/2, 0)": [87, 87, 96, 96, 118, 118, 127, 127, 150, 150, 163, 163, 172, 172, 198, 198, 214, 214, 230, 230, 245, 245, 261, 261, 280, 280, 294, 294, 315, 315, 323, 323, 351, 351, 377, 377, 414, 414, 434, 434, 445, 445, 463, 463, 491, 491, 516, 516, 548, 548, 572, 572, 582, 582, 618, 618, 695, 695, 728, 728], "q = (1/2, 1/2, 1/2)": [90, 90, 106, 106, 125, 125, 137, 137, 147, 147, 162, 162, 174, 174, 183, 183, 211, 211, 217, 217, 236, 236, 256, 256, 263, 263, 291, 291, 325, 325, 342, 342, 350, 350, 392, 392, 398, 398, 432, 432, 446, 446, 461, 461, 492, 492, 532, 532, 541, 541, 583, 583, 603, 603, 623, 623, 682, 682, 702, 702], "q = (0, 1/2, 1/2)": [90, 90, 108, 108, 109, 109, 131, 131, 136, 136, 155, 155, 193, 193, 209, 209, 213, 213, 227, 227, 239, 239, 275, 275, 278, 278, 290, 290, 310, 310, 316, 316, 358, 358, 375, 375, 424, 424, 431, 431, 436, 436, 468, 468, 496, 496, 517, 517, 537, 537, 571, 571, 581, 581, 616, 616, 704, 704, 719, 719], "q = (1/2, 0, 1/2)": [98, 98, 100, 100, 114, 114, 123, 123, 139, 139, 150, 150, 194, 194, 203, 203, 209, 209, 215, 215, 249, 249, 261, 261, 266, 266, 290, 290, 304, 304, 314, 314, 365, 365, 378, 378, 410, 410, 425, 425, 434, 434, 456, 456, 514, 514, 523, 523, 551, 551, 563, 563, 582, 582, 598, 598, 701, 701, 729, 729], "q = (1/2, 1/2, 0)": [106, 106, 118, 118, 122, 122, 125, 125, 149, 149, 167, 167, 172, 172, 185, 185, 197, 197, 210, 210, 232, 232, 248, 248, 292, 292, 301, 301, 326, 326, 335, 335, 363, 363, 375, 375, 399, 399, 429, 429, 446, 446, 456, 456, 505, 505, 524, 524, 553, 553, 570, 570, 602, 602, 620, 620, 686, 686, 704, 704]}, "dispersion_cm-1": {"(ζ, 0, 0)": {"ζ = 0": [0, 0, 0, 87, 99, 125, 137, 137, 138, 153, 159, 170, 175, 176, 183, 199, 202, 203, 213, 215, 238, 250, 263, 268, 271, 281, 287, 301, 316, 317, 321, 325, 333, 340, 353, 406, 408, 422, 423, 433, 452, 463, 469, 473, 475, 501, 516, 530, 550, 553, 554, 574, 586, 602, 603, 636, 640, 710, 711, 719], "ζ = 1/4": [65, 67, 95, 98, 112, 127, 128, 140, 140, 145, 154, 160, 169, 179, 184, 187, 195, 205, 221, 224, 242, 252, 260, 264, 277, 281, 291, 293, 303, 309, 320, 329, 349, 351, 355, 408, 408, 417, 420, 429, 439, 441, 464, 464, 495, 507, 524, 535, 541, 551, 563, 569, 583, 595, 597, 603, 685, 708, 722, 723], "ζ = 1/2": [83, 101, 102, 105, 118, 124, 126, 136, 137, 144, 154, 163, 173, 179, 182, 185, 212, 223, 237, 238, 239, 244, 255, 270, 271, 272, 273, 282, 304, 306, 311, 316, 362, 370, 378, 381, 412, 415, 421, 424, 431, 433, 459, 460, 512, 516, 517, 528, 542, 553, 555, 569, 577, 578, 594, 603, 704, 706, 724, 727]}, "(0, ζ, 0)": {"ζ = 0": [0, 0, 0, 74, 102, 125, 137, 138, 140, 153, 163, 170, 172, 175, 183, 190, 202, 203, 213, 215, 239, 250, 255, 265, 268, 271, 281, 299, 317, 317, 324, 332, 340, 341, 398, 402, 406, 422, 426, 440, 452, 463, 469, 473, 474, 475, 501, 516, 552, 553, 554, 577, 582, 596, 636, 640, 646, 711, 715, 719], "ζ = 1/4*": [56, 57, 102, 113, 116, 121, 123, 128, 139, 141, 161, 162, 165, 181, 185, 191, 197, 207, 222, 223, 234, 246, 254, 273, 280, 287, 299, 301, 307, 316, 320, 328, 336, 350, 386, 390, 408, 422, 424, 442, 446, 460, 465, 466, 478, 485, 511, 520, 542, 558, 566, 568, 577, 588, 626, 635, 665, 708, 722, 724], "ζ = 1/2": [87, 87, 96, 96, 118, 118, 127, 127, 150, 150, 163, 163, 172, 172, 198, 198, 214, 214, 230, 230, 245, 245, 261, 261, 280, 280, 294, 294, 315, 315, 323, 323, 351, 351, 377, 377, 414, 414, 434, 434, 445, 445, 463, 463, 491, 491, 516, 516, 548, 548, 572, 572, 582, 582, 618, 618, 695, 695, 728, 728]}, "(0, 0, ζ)": {"ζ = 0": [0, 0, 0, 99, 107, 125, 137, 137, 147, 153, 159, 170, 175, 183, 188, 195, 199, 202, 213, 215, 238, 250, 255, 268, 271, 281, 282, 299, 316, 317, 325, 328, 332, 340, 353, 405, 406, 408, 422, 452, 452, 463, 469, 473, 475, 501, 509, 516, 550, 553, 554, 574, 591, 602, 636, 640, 646, 665, 711, 719], "ζ = 1/4*": [40, 41, 71, 94, 99, 122, 125, 135, 147, 154, 160, 165, 172, 187, 187, 193, 201, 209, 213, 223, 240, 244, 247, 265, 271, 281, 284, 293, 312, 314, 329, 333, 335, 351, 351, 397, 407, 415, 419, 447, 452, 458, 466, 473, 483, 499, 514, 528, 546, 553, 553, 564, 593, 600, 636, 644, 649, 665, 712, 719], "ζ = 1/2": [73, 73, 77, 77, 114, 114, 129, 129, 141, 141, 161, 161, 179, 179, 185, 185, 209, 209, 231, 231, 233, 233, 255, 255, 272, 272, 290, 290, 308, 308, 334, 334, 344, 344, 375, 375, 412, 412, 431, 431, 454, 454, 469, 469, 493, 493, 532, 532, 545, 545, 553, 553, 597, 597, 640, 640, 661, 661, 716, 716]}}, "density_of_states": {"bin_width_cm-1": 40, "percent_of_modes": [0, 1, 7, 10, 9, 8, 7, 8, 6, 4, 7, 6, 4, 6, 6, 3, 0, 5, 1]}, "mean_frequency_cm-1": 349, "mean_frequency_by_element_cm-1": {"Mn": 182, "V": 290, "Sb": 242, "O": 432}, "debye_temperature_of_the_mean_frequency_K": 670, "widest_gap_cm-1": 0, "zero_point_energy_meV_per_atom": 64.9, "vibrational_free_energy_meV_per_atom": {"50 K": 65, "100 K": 64, "200 K": 55, "298 K": 39, "600 K": -47, "1000 K": -216}, "vibrational_entropy_J_per_K_mol_atoms": {"50 K": 0.9, "100 K": 4.3, "200 K": 12.2, "298 K": 19.1, "600 K": 34.2, "1000 K": 46.4}, "isochoric_heat_capacity_J_per_K_mol_atoms": {"50 K": 2.5, "100 K": 7.7, "200 K": 15.3, "298 K": 19.3, "600 K": 23.2, "1000 K": 24.3}, "isochoric_specific_heat_at_298_K_J_per_g_K": 0.51, "mean_on_site_force_constant_N_per_m": {"Mn": 131, "V": 288, "Sb": 567, "O": 203}, "rms_displacement_along_one_axis_at_298_K_Å": {"Mn": 0.082, "V": 0.059, "Sb": 0.054, "O": 0.081}, "rms_displacement_along_one_axis_at_0_K_Å": {"Mn": 0.045, "V": 0.037, "Sb": 0.028, "O": 0.056}, "rms_displacement_by_axis_at_298_K_Å": {"Mn": {"a": 0.081, "b": 0.078, "c": 0.086}, "V": {"a": 0.059, "b": 0.057, "c": 0.06}, "Sb": {"a": 0.054, "b": 0.053, "c": 0.055}, "O": {"a": 0.079, "b": 0.08, "c": 0.082}}}, "structure": {"cell": {"a": 5.228, "b": 5.379, "c": 9.242, "beta": 123.56}, "sites": [["Mn", "4e", 0.2328, 0.0488, 0.7454], ["V", "2a", 0, 0, 0], ["Sb", "2d", 0.5, 0, 0.5], ["O", "4e", 0.1294, 0.1905, 0.4413], ["O", "4e", 0.2426, 0.6954, 0.4304], ["O", "4e", 0.3784, 0.06, 0.2567]], "relaxed_in": "r²SCAN+U (U = 1.7 eV on Mn and 1 eV on V)", "starting_structure": "a calculated one from the Open Quantum Materials Database"}, "ground_state": {"method": "r²SCAN+U", "program": "dft", "energy_above_hull_meV_per_atom": 35, "magnetic_order": "antiferromagnetic"}, "notes_on_the_results": {"notes": ["The zone's boundary is listed only where a wave doubles the cell. The softest mode there has 35% of its kinetic energy on Sb, 31% on Mn and 24% on O.", "The spectrum has no gap wider than 6 cm⁻¹.", "The forces are those of its calculated antiferromagnetic order at 0 K."]}, "run_times": {"this_property": ["r²SCAN+U single point, 206 runs (spin-polarised): from 39 s (40 atoms, 64 k-points) to 16 min (80 atoms, 32 k-points) on 16 vCPUs, summing to 17 h.", "PBEsol+U single point, 2 runs (40 atoms, 24 k-points, spin-polarised): 40 to 74 s each on 4 vCPUs.", "PBEsol+U single point (40 atoms, 96 k-points, spin-polarised): 29 s on 16 vCPUs (AMD EPYC).", "PBEsol+U search for the lowest filling of the orbitals (40 atoms, 9 k-points, spin-polarised, light settings): 10 min on 4 vCPUs (Intel Xeon).", "PBEsol+U relaxation (40 atoms, 24 k-points, spin-polarised, 8 steps): 26 s on 16 vCPUs (AMD EPYC).", "PBEsol+U single point with band energies, 3 runs (40 atoms, 96 k-points, spin-polarised): from 34 s (bands at 9 k-points) to 57 s (bands at 72 k-points) on 16 vCPUs (AMD EPYC), summing to 2.2 min.", "PBEsol+U DFPT permittivity and Born charges with their ground state (40 atoms, 36 k-points, 96-point k-mesh for the field's response in a reduced basis, spin-polarised): 18 min on 16 vCPUs (AMD EPYC).", "phonopy, phonon spectrum and thermal properties from given force constants (20 atoms): 7 s on 4 vCPUs (AMD EPYC).", "phonopy, phonon density of states from given force constants (20 atoms): 4 s on 4 vCPUs (AMD EPYC).", "phonopy, phonon dispersion from given force constants (20 atoms): 2 s on 4 vCPUs (AMD EPYC).", "Together these used 285 vCPU-hours."]}}